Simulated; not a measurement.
{"material": "amorphous Y₀.₈Ta₀.₂O₁.₇ on GaN", "family": "amorphous insulators on GaN and silicon carbide", "design": {"channel": "GaN", "host": "Y", "guest": "Ta", "share": 0.2, "nitrogen": 0}, "what": "one cell of amorphous Y₀.₈Ta₀.₂O₁.₇", "formula": "Ta7Y29O61", "method": "Quenched from the melt with the learned potential PET-MAD, which also gave the vibrations, and relaxed with its cell in r²SCAN (our DFT code). The gap with vibrations is from one snapshot, so its difference from the gap at rest is noisy. A gap is at Γ. It passes over one filled level for every 20 anions, and up to as many empty ones that are spread over fewer than ten atoms. The optical permittivity is from r²SCAN in VASP.", "check_against_measurements": {"summary": "Barriers for holes were compared with 18 photoemission values from three groups, mostly of simple oxides on GaN. A change of insulator within one group's values was 0.63 eV off, against 1.03 eV for predicting no change, but among the metal oxides alone it was hardly better than predicting no change. Barriers for electrons failed the same check (1.6 eV off, no better than no change), and oxynitrides, the interface's own dipole and the other properties are unchecked.", "properties": {"barrier for holes": {"bar": "missed, with an error in a change of 0.63 eV, where 0.5 was allowed and predicting no change gives 1.03", "least_change_taken_as_resolved": "0.65 eV"}}, "failed": {"barrier for electrons": "an error in a change of 1.63 eV, against a bar of 0.50 and 1.60 for predicting no change"}}, "known_limit": "Against 12 measured cases on GaN and SiC, ten of this method's conduction edges were within about 0.8 eV, as often high as low. MgO's was about 3 eV too low, and that of an oxide of Al and Ti 1.5 eV too high. So a change in the barrier for electrons between insulators was no better than predicting none.", "caveats": ["By our own rule, a cell is partly crystallised if its cations' strongest Bragg peak is over half a perfect crystal's. Glassy ones have 0.15 to 0.4 of it, and some lie between.", "The hybrid's gaps of these glasses can miss those of real films by about 2 eV either way. Silica's is 9.9 eV against a measured 8.9 (Afanas'ev and Stesmans, 2000), and MgO's barriers on GaN are 2.3 eV for holes and 0.1 for electrons, against a measured 1.2 and 2.8 (Supardan and colleagues, 2019)."], "quench_ps": 13.8, "partly_crystallised": false, "density_g_cm3": 5.604, "optical_permittivity_zz": 3.787, "gap_ev": {"r2scan": 4.216, "hse06": 5.26, "dielectric_dependent_pbe0": 6.146, "dielectric_dependent_pbe0_with_vibrations": 6.242}, "cations": {"Ta": {"anions_around": 5.571, "median_bond_angstrom": 1.974}, "Y": {"anions_around": 6.379, "median_bond_angstrom": 2.285}}, "largest_force_left_ev_angstrom": 0.043, "structure_from_learned_potential": {"lattice_angstrom": [[11.279, 0.0, 0.0], [0.0, 11.279, 0.0], [0.0, 0.0, 11.279]], "sites_fractional": [["Y", 0.2694, 0.2846, 0.691], ["O", 0.0377, 0.696, 0.334], ["Y", 0.0106, 0.3328, 0.8462], ["O", 0.3764, 0.5598, 0.6028], ["O", 0.2714, 0.3687, 0.3221], ["O", 0.9992, 0.2506, 0.2293], ["Y", 0.8154, 0.379, 0.6233], ["Ta", 0.3328, 0.7311, 0.9982], ["Y", 0.9245, 0.1252, 0.0956], ["Y", 0.4673, 0.192, 0.9128], ["Y", 0.3265, 0.4575, 0.9399], ["Y", 0.3591, 0.2319, 0.213], ["Y", 0.8358, 0.0775, 0.5051], ["O", 0.1491, 0.9286, 0.8465], ["O", 0.9882, 0.9523, 0.5671], ["O", 0.5044, 0.0427, 0.5696], ["Y", 0.6121, 0.8724, 0.5313], ["O", 0.3927, 0.8639, 0.9357], ["Ta", 0.0285, 0.827, 0.4485], ["O", 0.9791, 0.4775, 0.6614], ["O", 0.6449, 0.6713, 0.5253], ["O", 0.4006, 0.3176, 0.5412], ["O", 0.2192, 0.1163, 0.3023], ["O", 0.2108, 0.1484, 0.546], ["Y", 0.3402, 0.0266, 0.4485], ["O", 0.8242, 0.4141, 0.8342], ["Y", 0.117, 0.5958, 0.7412], ["Y", 0.015, 0.8418, 0.9575], ["O", 0.4396, 0.3665, 0.0863], ["Y", 0.1354, 0.0164, 0.6763], ["O", 0.453, 0.6062, 0.9731], ["O", 0.3588, 0.9151, 0.2264], ["O", 0.6303, 0.438, 0.5661], ["O", 0.8746, 0.2029, 0.9259], ["O", 0.3447, 0.1314, 0.0505], ["Y", 0.7983, 0.8317, 0.2257], ["O", 0.1879, 0.7715, 0.0946], ["O", 0.6107, 0.6778, 0.2925], ["O", 0.9347, 0.4359, 0.037], ["O", 0.6927, 0.4618, 0.2694], ["Y", 0.5413, 0.519, 0.15], ["O", 0.3916, 0.6796, 0.1711], ["O", 0.7188, 0.2021, 0.3896], ["O", 0.3274, 0.116, 0.7929], ["Ta", 0.7571, 0.334, 0.9789], ["O", 0.7224, 0.6716, 0.7808], ["O", 0.8212, 0.4887, 0.4514], ["Ta", 0.0603, 0.387, 0.1323], ["O", 0.2905, 0.9214, 0.616], ["O", 0.1217, 0.7012, 0.5768], ["Y", 0.4278, 0.9464, 0.7562], ["O", 0.9756, 0.6878, 0.8345], ["O", 0.5696, 0.0388, 0.8453], ["O", 0.1791, 0.4163, 0.5309], ["O", 0.7982, 0.0025, 0.1491], ["O", 0.1893, 0.4873, 0.0929], ["O", 0.6482, 0.253, 0.8961], ["Y", 0.8549, 0.7968, 0.7038], ["O", 0.4113, 0.3475, 0.8133], ["O", 0.4914, 0.4813, 0.3742], ["O", 0.2464, 0.6512, 0.8816], ["O", 0.1773, 0.4234, 0.8129], ["Y", 0.1679, 0.9453, 0.2247], ["O", 0.7615, 0.2538, 0.1346], ["Y", 0.6513, 0.0803, 0.252], ["Y", 0.1231, 0.257, 0.4111], ["Y", 0.5662, 0.221, 0.5192], ["O", 0.7441, 0.1952, 0.6405], ["Ta", 0.4776, 0.8037, 0.2576], ["Y", 0.5591, 0.6054, 0.6919], ["O", 0.749, 0.9495, 0.6423], ["Y", 0.1923, 0.0937, 0.9403], ["O", 0.4512, 0.8354, 0.4211], ["Y", 0.7481, 0.0733, 0.8042], ["O", 0.0688, 0.0023, 0.0694], ["Ta", 0.336, 0.458, 0.463], ["O", 0.8804, 0.9295, 0.8484], ["O", 0.107, 0.2649, 0.021], ["Y", 0.0083, 0.5521, 0.4755], ["O", 0.5975, 0.8909, 0.1883], ["O", 0.9014, 0.7332, 0.5172], ["O", 0.0994, 0.1846, 0.7742], ["O", 0.281, 0.6105, 0.3952], ["O", 0.4857, 0.7794, 0.6678], ["O", 0.9359, 0.2611, 0.4815], ["Y", 0.8348, 0.3369, 0.3149], ["O", 0.0384, 0.4643, 0.2861], ["O", 0.193, 0.8708, 0.4107], ["O", 0.7207, 0.9571, 0.3885], ["Y", 0.3157, 0.7427, 0.542], ["Y", 0.1846, 0.6244, 0.2346], ["Ta", 0.6496, 0.5391, 0.4178], ["O", 0.8676, 0.7415, 0.0696], ["O", 0.4813, 0.1471, 0.3379], ["O", 0.6872, 0.4839, 0.0201], ["O", 0.9708, 0.9211, 0.3205], ["Y", 0.8203, 0.6077, 0.9341]]}, "structure_after_r2scan": {"lattice_angstrom": [[11.577, 0.091, -0.022], [0.091, 10.997, 0.193], [-0.022, 0.193, 11.226]], "sites_fractional": [["Y", 0.266, 0.2849, 0.693], ["O", 0.0704, 0.6844, 0.3488], ["Y", 0.0072, 0.33, 0.8389], ["O", 0.3829, 0.5553, 0.6067], ["O", 0.2747, 0.392, 0.3175], ["O", 0.9955, 0.2401, 0.2282], ["Y", 0.8134, 0.3791, 0.6255], ["Ta", 0.3269, 0.7342, 0.9999], ["Y", 0.9235, 0.1188, 0.0917], ["Y", 0.464, 0.1878, 0.9146], ["Y", 0.3273, 0.4583, 0.9382], ["Y", 0.3589, 0.2443, 0.2127], ["Y", 0.8345, 0.0777, 0.5064], ["O", 0.1378, 0.9216, 0.8458], ["O", 0.9844, 0.947, 0.5686], ["O", 0.5072, 0.0485, 0.5728], ["Y", 0.6103, 0.8761, 0.5299], ["O", 0.3721, 0.8788, 0.9379], ["Ta", 0.0351, 0.8216, 0.4509], ["O", 0.9831, 0.4682, 0.6661], ["O", 0.6446, 0.6724, 0.5235], ["O", 0.3961, 0.3076, 0.5403], ["O", 0.2225, 0.1267, 0.3019], ["O", 0.2059, 0.1543, 0.5464], ["Y", 0.3418, 0.0417, 0.456], ["O", 0.8191, 0.4151, 0.8292], ["Y", 0.1153, 0.5971, 0.7471], ["Y", 0.0121, 0.8344, 0.9631], ["O", 0.4465, 0.3733, 0.0868], ["Y", 0.134, 0.0105, 0.6719], ["O", 0.4496, 0.6124, 0.9639], ["O", 0.3493, 0.9114, 0.2124], ["O", 0.6332, 0.4354, 0.5724], ["O", 0.8673, 0.1986, 0.9197], ["O", 0.3328, 0.151, 0.0486], ["Y", 0.7907, 0.8309, 0.2289], ["O", 0.1876, 0.7562, 0.1004], ["O", 0.6049, 0.6803, 0.2937], ["O", 0.9311, 0.4392, 0.033], ["O", 0.6957, 0.4705, 0.2649], ["Y", 0.5459, 0.5257, 0.1415], ["O", 0.3993, 0.678, 0.1659], ["O", 0.7207, 0.2084, 0.3888], ["O", 0.3276, 0.114, 0.7954], ["Ta", 0.7533, 0.3316, 0.9721], ["O", 0.7247, 0.6734, 0.7767], ["O", 0.8182, 0.4908, 0.4502], ["Ta", 0.054, 0.3784, 0.1252], ["O", 0.2965, 0.9271, 0.6207], ["O", 0.1311, 0.7061, 0.5837], ["Y", 0.4333, 0.9466, 0.7561], ["O", 0.9731, 0.6821, 0.8381], ["O", 0.5693, 0.0332, 0.8504], ["O", 0.1851, 0.4274, 0.5258], ["O", 0.7909, 0.0021, 0.1449], ["O", 0.1889, 0.4667, 0.0901], ["O", 0.6409, 0.2518, 0.8994], ["Y", 0.859, 0.7963, 0.701], ["O", 0.4083, 0.3482, 0.8119], ["O", 0.5012, 0.4657, 0.3815], ["O", 0.2425, 0.6522, 0.884], ["O", 0.1757, 0.4185, 0.8182], ["Y", 0.1679, 0.9477, 0.2305], ["O", 0.7649, 0.2552, 0.1331], ["Y", 0.6531, 0.0912, 0.2489], ["Y", 0.1221, 0.2653, 0.4067], ["Y", 0.5689, 0.2304, 0.5154], ["O", 0.746, 0.1943, 0.6409], ["Ta", 0.4715, 0.809, 0.2582], ["Y", 0.5661, 0.6014, 0.695], ["O", 0.7467, 0.9475, 0.6411], ["Y", 0.1918, 0.0861, 0.9381], ["O", 0.4488, 0.8501, 0.4199], ["Y", 0.7437, 0.0674, 0.8071], ["O", 0.0679, 0.9946, 0.0707], ["Ta", 0.3449, 0.4624, 0.4668], ["O", 0.8762, 0.9233, 0.8512], ["O", 0.0875, 0.2519, 0.0161], ["Y", 0.0071, 0.5424, 0.479], ["O", 0.5877, 0.9022, 0.1934], ["O", 0.9126, 0.7218, 0.5185], ["O", 0.1009, 0.1798, 0.7724], ["O", 0.3133, 0.6254, 0.3911], ["O", 0.4873, 0.7778, 0.667], ["O", 0.9386, 0.2647, 0.4789], ["Y", 0.838, 0.3421, 0.3102], ["O", 0.0365, 0.4534, 0.2839], ["O", 0.1901, 0.8884, 0.4217], ["O", 0.7237, 0.9592, 0.3881], ["Y", 0.3203, 0.7469, 0.5464], ["Y", 0.2007, 0.5981, 0.2417], ["Ta", 0.6496, 0.5394, 0.4157], ["O", 0.8632, 0.7392, 0.0758], ["O", 0.4843, 0.1536, 0.3342], ["O", 0.6852, 0.4858, 0.0124], ["O", 0.9707, 0.9067, 0.3155], ["Y", 0.8186, 0.6108, 0.937]]}, "run_times": ["r²SCAN and HSE06 on the channel's crystal in our DFT code (4 atoms): 11 s on 16 vCPUs (Intel Xeon).", "melt, quench and vibrations of the glass with PET-MAD, 6 runs (97 atoms): 1,615 to 3,636 s each on 4 vCPUs (AMD EPYC).", "r²SCAN relaxation of the glass in our DFT code, 6 runs (97 atoms): 122 to 611 s each on 16 vCPUs (AMD EPYC, Intel Xeon).", "levels of the glass in our DFT code, once with HSE06 and twice with dielectric-dependent PBE0, 6 runs (97 atoms): 213 to 469 s each on 16 vCPUs (AMD EPYC, Intel Xeon).", "melt and quench of the insulator on the channel with PET-MAD, 10 runs (285 atoms): 750 to 3,340 s each on 16 vCPUs (AMD EPYC, Intel Xeon).", "r²SCAN relaxation of the stack in our DFT code, 10 runs (375 atoms): 489 to 903 s each on 16 vCPUs (AMD EPYC, Intel Xeon)."]}